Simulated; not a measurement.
{"formula": "Mg3MnO4", "space_group": "I4/mmm", "property": "altermagnetism and spin splitting", "method": {"name": "r²SCAN+U (U = 1.7 eV on Mn)", "program": "dft", "known_error": "Its classing of a given order agreed with a second analysis for all 137 antiferromagnets in our tests, so it is as sure as the calculated order and structure."}, "notes": ["The remaining notes are on the crystal's structure and ground state.", "In our tests on oxides of divalent Mn or Ni, the gap in r²SCAN with a U was mostly too narrow, by up to 1.8 eV.", "r²SCAN+U can choose the wrong magnetic order, or give one to a crystal that really has none."], "structure": {"cell": {"a": 4.278, "c": 8.567}, "sites": [["Mg", "2a", 0, 0, 0], ["Mg", "4d", 0, 0.5, 0.25], ["Mn", "2b", 0, 0, 0.5], ["O", "4c", 0, 0.5, 0], ["O", "4e", 0, 0, 0.2408]], "relaxed_in": "r²SCAN+U (U = 1.7 eV on Mn)", "starting_structure": "a calculated one from the Materials Project"}, "values": {"is_altermagnet": false, "largest_spin_moment_within_a_sphere_μB": 4.16}, "ground_state": {"method": "r²SCAN+U", "program": "dft", "energy_above_hull_meV_per_atom": 24, "magnetic_order": "antiferromagnetic"}, "notes_on_the_results": {"notes": ["In the calculated order, spins are opposed in all of the Mn–Mn pairs at 4.28 Å and in half at 5.24 Å. The real crystal's pattern can be another.", "It isn't an altermagnet, since a translation takes one spin's atoms to the other's, which makes the two spins' bands the same at every k-point. None of the orders that were searched is one."]}}